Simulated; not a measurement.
{"material": "amorphous Si₈₁La₁₉ oxide", "family": "silicate glasses and oxynitrides", "design": {"base": "Si", "second": "La", "second_percent": 19, "third": null, "third_percent": 0, "fourth": null, "fourth_percent": 0, "nitrogen": 0}, "nominal_atomic_percent": {"La": 6.54, "O": 65.58, "Si": 27.88}, "method": "One cell of this glass, which learned potentials quenched from the melt and DFT then relaxed. One cell's values scatter about the glass's. Springs kept the hot anions from pairing. So fast a quench leaves more disorder than a real glass has, and the composition may really crystallise or unmix. VASP then calculated the cells in r²SCAN+rVV10 at one k-point, without spin. A cell counts as relaxed if no force is over 0.15 eV/Å. A learned potential proposes how the ions follow a strain or a field, and directions in which it slides are pinned. That can leave one cell's modulus a fifth too high. The moduli are Voigt's averages, an upper bound. Neighbours are counted within 1.32 times the cation's usual distance to its three nearest anions, and their means are over the cations. The mean bond length averages each kind of bond's median. The formation energy is from the elements' crystals and molecules, whose runs had their own cutoff and k-meshes, with no correction. The electrons' responses are plain r²SCAN's. The spectrum is of independent electrons on a finer mesh, with the empty bands raised by HSE06's shift. Tauc's line is fitted where α is 30,000 to 200,000 per cm, and no gap is given where it ends well below the cells' lowest transitions. The index is at 633 nm, from ε∞ in a finite field, with that spectrum's dispersion.", "check_against_measurements": {"summary": "Against measurements on dense films and bulk glasses of oxides and oxynitrides, this method's mean error, and its root-mean-square error in a change, were: density 1% low and 5% (45 cases); Young's modulus 18% low and 21% (29 cases); index 1% high and 3% (34 cases); dielectric constant κ 3% low and 37% (76 cases); Tauc gap 13% low and 23% (31 cases, and 1 with no value). Over amorphous materials of all sorts, they were 1% high and 2% for 50 bond lengths, and 1% high and 13% for 53 coordination numbers. No formation energy or thermal conductivity was compared.", "properties": {"density": {"bar": "met", "least_change_taken_as_resolved": "12%"}, "Young's modulus": {"bar": "missed, with an error in a change of 21% (23% among films), against a bar of 11% and 64% for predicting no change", "least_change_taken_as_resolved": "26%"}, "refractive index": {"bar": "missed, with an error in a change of 4.1% among films, against a bar of 3.5% and 19% for predicting no change", "least_change_taken_as_resolved": "7%"}, "dielectric constant κ": {"bar": "missed, with an error in a change of 37% (45% among films), against a bar of 15% and 90% for predicting no change", "least_change_taken_as_resolved": "57%"}, "Tauc gap": {"bar": "missed, with an error in a change of 23%, against a bar of 9% and 39% for predicting no change", "least_change_taken_as_resolved": "26%"}, "mean bond length": {"bar": "missed, with an error in a change of 2.7% among films, against a bar of 2% and 22% for predicting no change", "least_change_taken_as_resolved": "4%"}, "mean coordination number": {"bar": "missed, with an error in a change of 13% (15% among films), against a bar of 10% and 69% for predicting no change", "least_change_taken_as_resolved": "17%"}}}, "atoms_in_the_cell": {"La": 8, "O": 68, "Si": 28}, "density_g_per_cm3": 3.339, "youngs_modulus_gpa": 70.768, "mean_coordination": 4.722, "mean_bond_length_angstrom": 1.939, "formation_energy_ev_per_atom": -3.137, "static_dielectric_constant": 8.551, "refractive_index": 1.625, "tauc_gap_ev": 6.307, "bulk_modulus_gpa": 46.082, "shear_modulus_gpa": 28.443, "electronic_dielectric_constant": 2.607, "hse06_gap_between_levels_at_gamma_ev": 5.827, "failures": [], "structure_from_the_learned_potential": {"cubic_cell_side_angstrom": 11.411, "positions_angstrom": {"La": [[9.879, 6.673, 5.067], [5.042, 3.962, 5.455], [2.328, 1.782, 3.812], [9.54, 9.602, 11.217], [0.642, 4.147, 0.845], [7.278, 6.277, 7.859], [1.569, 0.962, 10.428], [11.264, 4.099, 7.812]], "O": [[8.856, 0.199, 8.301], [11.073, 4.911, 10.044], [4.477, 1.323, 10.774], [10.345, 11.305, 3.517], [3.661, 11.095, 3.9], [8.449, 5.223, 9.66], [1.701, 6.045, 0.537], [5.251, 8.237, 0.095], [8.526, 2.731, 7.907], [1.962, 9.831, 8.293], [4.351, 3.196, 8.992], [8.492, 1.7, 10.376], [2.384, 8.041, 10.208], [0.594, 7.626, 8.31], [7.346, 2.52, 2.704], [9.668, 4.001, 6.049], [6.804, 7.611, 9.526], [7.235, 4.388, 6.068], [8.133, 9.663, 3.833], [2.823, 1.34, 1.34], [3.103, 5.616, 5.864], [9.66, 3.766, 3.439], [7.472, 10.689, 6.118], [9.801, 6.57, 7.52], [1.413, 9.121, 5.846], [11.109, 2.204, 10.888], [5.719, 9.312, 4.896], [9.784, 9.184, 8.341], [2.561, 5.031, 8.446], [0.204, 2.419, 5.018], [5.082, 9.356, 2.467], [7.428, 9.717, 10.983], [9.098, 6.887, 2.991], [10.418, 8.869, 4.815], [5.551, 0.906, 1.663], [3.15, 7.499, 7.766], [1.333, 6.903, 4.282], [1.649, 2.587, 8.533], [6.402, 0.577, 4.109], [2.124, 4.303, 3.825], [0.59, 8.452, 0.611], [1.257, 9.277, 3.208], [7.68, 4.993, 2.002], [3.449, 8.468, 4.347], [5.002, 0.069, 6.335], [3.017, 8.21, 1.314], [3.587, 2.312, 6.089], [3.896, 10.532, 0.441], [0.266, 1.961, 2.298], [2.277, 0.161, 6.348], [9.775, 5.833, 0.663], [2.332, 3.424, 10.773], [7.736, 7.42, 0.674], [11.281, 10.97, 7.12], [6.677, 1.999, 6.282], [8.866, 1.987, 5.2], [10.013, 7.365, 10.04], [5.028, 5.576, 7.43], [3.808, 0.783, 8.416], [9.651, 0.615, 1.047], [10.204, 9.219, 2.177], [6.421, 1.385, 8.921], [0.525, 5.233, 5.936], [7.791, 7.924, 5.91], [9.268, 3.195, 0.979], [4.814, 2.656, 3.532], [10.957, 11.004, 9.773], [0.506, 10.939, 1.347]], "Si": [[1.751, 5.413, 4.91], [2.044, 8.241, 8.664], [8.447, 3.605, 2.33], [0.411, 9.401, 1.893], [4.879, 1.677, 9.276], [7.299, 9.293, 5.222], [9.731, 5.734, 10.423], [10.404, 7.684, 8.477], [10.148, 2.945, 4.824], [8.103, 3.005, 6.298], [6.768, 8.234, 10.978], [9.633, 1.932, 0.049], [2.754, 3.588, 9.225], [4.344, 9.101, 1.084], [8.521, 6.355, 1.625], [9.728, 9.765, 3.713], [10.898, 0.599, 2.157], [1.354, 10.362, 6.853], [8.042, 1.496, 8.847], [3.492, 5.959, 7.436], [1.961, 7.565, 0.287], [5.983, 1.678, 3.014], [10.235, 10.761, 8.337], [1.865, 8.431, 4.448], [3.682, 0.863, 6.775], [4.463, 9.704, 3.941], [4.195, 0.686, 0.839], [6.448, 0.471, 5.72]]}}, "structure_relaxed_by_dft": {"cubic_cell_side_angstrom": 11.408, "positions_angstrom": {"La": [[9.858, 6.669, 5.081], [5.037, 3.996, 5.428], [2.334, 1.79, 3.814], [9.534, 9.591, 11.222], [0.641, 4.128, 0.833], [7.267, 6.254, 7.884], [1.596, 0.928, 10.446], [11.256, 4.041, 7.797]], "O": [[8.862, 0.217, 8.294], [11.058, 4.885, 10.012], [4.46, 1.302, 10.772], [10.34, 11.31, 3.521], [3.659, 11.092, 3.902], [8.427, 5.23, 9.686], [1.682, 6.043, 0.527], [5.256, 8.235, 0.099], [8.529, 2.746, 7.899], [1.968, 9.851, 8.293], [4.343, 3.192, 9.003], [8.492, 1.719, 10.367], [2.38, 8.057, 10.207], [0.592, 7.651, 8.295], [7.369, 2.508, 2.672], [9.648, 4.004, 6.031], [6.811, 7.636, 9.511], [7.224, 4.395, 6.053], [8.126, 9.662, 3.847], [2.82, 1.331, 1.348], [3.075, 5.599, 5.881], [9.665, 3.766, 3.43], [7.472, 10.684, 6.134], [9.785, 6.565, 7.526], [1.412, 9.126, 5.851], [11.123, 2.175, 10.872], [5.716, 9.316, 4.911], [9.775, 9.186, 8.333], [2.552, 5.034, 8.462], [0.206, 2.419, 5.035], [5.082, 9.337, 2.479], [7.432, 9.728, 10.994], [9.104, 6.9, 2.985], [10.415, 8.872, 4.828], [5.557, 0.889, 1.665], [3.148, 7.504, 7.76], [1.332, 6.904, 4.288], [1.647, 2.576, 8.526], [6.427, 0.57, 4.105], [2.11, 4.301, 3.82], [0.585, 8.453, 0.616], [1.261, 9.279, 3.212], [7.7, 4.994, 1.976], [3.452, 8.46, 4.36], [5.001, 0.084, 6.321], [3.016, 8.189, 1.321], [3.586, 2.333, 6.09], [3.883, 10.519, 0.458], [0.266, 1.967, 2.302], [2.28, 0.172, 6.333], [9.798, 5.836, 0.66], [2.327, 3.403, 10.776], [7.751, 7.426, 0.66], [11.279, 10.988, 7.121], [6.684, 2.004, 6.282], [8.86, 1.983, 5.186], [10.027, 7.358, 10.035], [5.019, 5.57, 7.436], [3.803, 0.782, 8.408], [9.643, 0.619, 1.047], [10.2, 9.229, 2.186], [6.416, 1.388, 8.92], [0.497, 5.224, 5.927], [7.777, 7.905, 5.914], [9.303, 3.204, 0.964], [4.839, 2.649, 3.534], [10.958, 10.986, 9.777], [0.504, 10.944, 1.347]], "Si": [[1.732, 5.407, 4.911], [2.045, 8.257, 8.66], [8.463, 3.605, 2.308], [0.41, 9.404, 1.899], [4.872, 1.671, 9.279], [7.296, 9.29, 5.238], [9.736, 5.73, 10.417], [10.401, 7.689, 8.471], [10.145, 2.94, 4.813], [8.101, 3.013, 6.285], [6.77, 8.242, 10.971], [9.642, 1.928, 0.037], [2.745, 3.581, 9.227], [4.341, 9.086, 1.094], [8.539, 6.363, 1.614], [9.721, 9.768, 3.724], [10.89, 0.604, 2.157], [1.355, 10.375, 6.849], [8.035, 1.508, 8.839], [3.478, 5.956, 7.444], [1.953, 7.563, 0.285], [6.008, 1.669, 3.006], [10.23, 10.762, 8.337], [1.865, 8.432, 4.454], [3.682, 0.879, 6.767], [4.463, 9.701, 3.951], [4.196, 0.676, 0.848], [6.456, 0.475, 5.718]]}}, "run_times": ["melt and quench on the learned potential PET-MAD-S 1.6 (with VASP's single points, to correct its pressure), 6 runs (96 to 104 atoms): 3,174 to 5,737 s each on 4 vCPUs (AMD EPYC, Intel Xeon).", "r²SCAN+rVV10 relaxation in VASP, 6 runs (96 to 104 atoms): 253 to 920 s each on 16 vCPUs (AMD EPYC).", "r²SCAN response to a field in VASP, 4 runs (96 to 104 atoms): 1,295 to 2,227 s each on 16 vCPUs (AMD EPYC).", "r²SCAN response to a field in VASP (again, by damped steps, as the Born charges had missed their sum rule), 2 runs (99 atoms): 2,414 to 3,061 s each on 16 vCPUs (AMD EPYC).", "r²SCAN+rVV10 force constants in VASP, 4 runs (96 to 104 atoms): 592 to 886 s each on 16 vCPUs (AMD EPYC).", "r²SCAN+rVV10 elastic constants in VASP, 6 runs (96 to 104 atoms): 725 to 1,534 s each on 16 vCPUs (AMD EPYC, Intel Xeon).", "HSE06 levels in VASP, 4 runs (96 to 104 atoms): 158 to 246 s each on 16 vCPUs (AMD EPYC, Intel Xeon).", "r²SCAN optical spectrum in VASP, 4 runs (96 to 104 atoms): 501 to 967 s each on 16 vCPUs (AMD EPYC)."]}